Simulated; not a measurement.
{"formula": "Cs2SnSe2S", "space_group": "C2/m", "property": "relaxed structure and formation energy", "method": {"name": "r²SCAN+rVV10", "program": "dft"}, "notes": ["A learned potential took the relaxation's first steps, and DFT finished it. No distortion of lower symmetry was looked for, except any that an order of spins or orbitals brings, so the crystal may be unstable against one.", "The values with spin–orbit coupling rest on a further run, with no atom moved. All the others leave it out.", "The hull is built from a list of measured and predicted phases of these elements, in the same method. Most of those were relaxed by a learned potential and then loosely by DFT, which in a few left the potential's cell as it was.", "A label such as Cs1 counts that element's sites, in the structure's order.", "The formation energy is relative to bcc Cs, grey Sn, trigonal Se and orthorhombic S₈.", "Our list of phases has no other structure of this formula, so none was compared.", "The gap in r²SCAN+rVV10 is typically 20 to 30% too narrow, by our tests."], "values": {"formation_energy_eV_per_atom": -1.129, "energy_above_hull_meV_per_atom": 0, "cohesive_energy_eV_per_atom": 3.38, "band_gap_eV": 2.4, "gap_is_direct": true, "least_direct_gap_eV": 2.4, "density_g_per_cm3": 4.15, "volume_Å3_per_atom": 38.29, "magnetic_order": "none", "formation_energy_with_spin_orbit_eV_per_atom": -1.128, "band_gap_with_spin_orbit_eV": 2.39, "least_direct_gap_with_spin_orbit_eV": 2.39, "dimensions_of_bonding": 3, "is_polar": false, "nearest_neighbours_Å": {"Sn–Se": 2.47, "Sn–S": 2.49, "Cs–Se": 3.47}, "neighbours": {"Cs1": "5 Se at 3.47 to 3.73 Å and 2 S at 3.68 Å [distorted CsSe₅S₂ pentagonal bipyramid]", "Cs2": "5 Se at 3.65 to 3.73 Å and 2 S at 4.05 Å [2 more S at 4.68 Å]", "Sn": "2 Se at 2.47 Å and 2 S at 2.49 Å [SnSe₂S₂ tetrahedron, angles 94 to 119°]", "Se1": "1 Sn at 2.47 Å and 5 Cs at 3.47 to 3.73 Å", "Se2": "1 Sn at 2.47 Å and 5 Cs (1 at 3.66, 2 at 3.68 and 2 at 3.73 Å)", "S": "2 Sn at 2.49 Å (86° apart) and 4 Cs (2 at 3.68 and 2 at 4.05 Å)"}, "shortest_distances_of_other_pairs_Å": {"Sn–Sn": 3.4}, "lowest_mixture_of_other_formulas": [{"formula": "Cs2SnSe3", "space_group": "C2/m", "share_of_atoms": 0.5, "formation_energy_eV_per_atom": -1.111, "structure_is_from": "the Materials Project"}, {"formula": "Cs2SnSeS2", "space_group": "C2/m", "share_of_atoms": 0.5, "formation_energy_eV_per_atom": -1.148, "structure_is_from": "OQMD"}], "energy_above_that_mixture_meV_per_atom": 0}, "structure": {"cell": {"a": 14.582, "b": 7.392, "c": 10.486, "beta": 125.61}, "sites": [["Cs", "4i", 0.0825, 0, 0.3541], ["Cs", "4i", 0.2971, 0, 0.1773], ["Sn", "4i", 0.3818, 0, 0.8129], ["Se", "4i", 0.1953, 0, 0.7662], ["Se", "4i", 0.3925, 0, 0.5867], ["S", "4g", 0, 0.2542, 0]], "relaxed_in": "r²SCAN+rVV10", "before_relaxation": {"source": "a calculated one from the Open Quantum Materials Database", "space_group": "P-1", "cell": {"a": 7.544, "b": 8.305, "c": 9.327, "alpha": 74.61, "beta": 69.91, "gamma": 66.24}, "sites": [["Cs", "2i", 0.088, 0.1965, 0.1388], ["Cs", "2i", 0.3411, 0.5546, 0.3107], ["Sn", "2i", 0.3698, 0.0572, 0.6812], ["Se", "2i", 0.1709, 0.3738, 0.7214], ["Se", "2i", 0.3808, 0.8215, 0.913], ["S", "2i", 0.2834, 0.9646, 0.4858]]}}, "notes_on_the_results": {"notes": ["The crystal's relaxation began in space group P-1 with 12 atoms in the primitive cell, and ended within 0.03 Å of the higher symmetry of space group C2/m.", "Through its 2 Se and 2 S, Sn shares an edge with 1 Sn. That count leaves out Cs.", "The relaxed crystal is itself among the listed phases, one from OQMD.", "No moments survive from a start with parallel spins.", "The band gap is direct, at Γ."], "on_the_method": {"known_error": "On compounds with a large volume per atom in our tests, it missed measured formation enthalpies by 0.06 eV per atom and volumes by 1.7% on average. Its competing phases and elements may have used any of our builds. Put on one zero, their energies agreed within 0.13 meV per atom in nine of ten, but about one magnetic run in fifty ended in another state."}}, "run_times": {"relaxation_and_ground_state": ["The learned potential PET-MAD, first guess at the structure, which DFT may not use (12 atoms): 14 s on 4 vCPUs (AMD EPYC).", "r²SCAN+rVV10 single point (12 atoms, 3×3×3 k-mesh, spin-polarised): 13 s on 16 vCPUs (Intel Xeon).", "r²SCAN+rVV10 single point (12 atoms, 18 k-points): 20 s on 4 vCPUs (Intel Xeon).", "r²SCAN+rVV10 relaxation, 3 runs (12 atoms): from 7 s (3×3×3 k-mesh, 2 steps) to 27 s (3×3×3 k-mesh, 10 steps) on 16 vCPUs (Intel Xeon), summing to 49 s.", "r²SCAN+rVV10 single point with band energies (12 atoms, 3×3×3 k-mesh, bands at 92 k-points): 18 s on 16 vCPUs (Intel Xeon).", "r²SCAN+rVV10 single point with band energies (12 atoms, 3×3×3 k-mesh, bands at 7 k-points): 28 s on 4 vCPUs (Intel Xeon).", "r²SCAN+rVV10+SOC single point with band energies (12 atoms, 18 k-points, bands at 10 k-points): 23 s on 16 vCPUs (Intel Xeon).", "Together these used 32 vCPU-minutes."]}}